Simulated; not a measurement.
{"formula": "Y2RhSnSi", "space_group": "C2/m", "property": "relaxed structure and formation energy", "method": {"name": "r²SCAN", "program": "dft", "known_error": "On alloys and other crystals with few anions or none in our tests, it missed measured formation enthalpies by 0.05 eV per atom and volumes by 1.5% on average. Its competing phases and elements may have used any of our builds. Put on one zero, their energies agreed within 0.13 meV per atom in nine of ten, but about one magnetic run in fifty ended in another state."}, "notes": ["A learned potential took the relaxation's first steps, and DFT finished it. No distortion of lower symmetry was looked for, except any that an order of spins or orbitals brings, so the crystal may be unstable against one.", "The values with spin–orbit coupling rest on a further run, with no atom moved. All the others leave it out.", "The hull is built from a list of measured and predicted phases of these elements, in the same method. Most of those were relaxed by a learned potential and then loosely by DFT, which in a few left the potential's cell as it was.", "In our tests the cohesive energies of 22 transition metals missed by 0.4 eV per atom on average, and a compound carries its elements' errors in proportion.", "The states at the Fermi level are averaged over about 0.1 eV.", "A label such as Y1 counts that element's sites, in the structure's order.", "The formation energy is relative to hcp Y (ferromagnetic in r²SCAN, unlike the real metal; the moments lower that metal by about 40 meV per Y atom), fcc Rh, grey Sn and diamond Si.", "Our list of phases has no other structure of this formula, so none was compared.", "r²SCAN puts grey tin, the reference for Sn, about 0.1 eV per atom too far below white tin, the metal (against the real difference in Mehl et al., arXiv:2010.07168). So a metal's formation energy can be about 0.1 eV too high for each Sn atom, as our fit to measured intermetallics also finds, with a wide scatter. That changes its energy above the hull only where elemental Sn is a competing phase."], "structure": {"cell": {"a": 10.904, "b": 4.283, "c": 10.617, "beta": 118.57}, "sites": [["Y", "4i", -0.0008, 0, 0.1585], ["Y", "4i", 0.1853, 0, 0.6214], ["Rh", "4i", 0.2663, 0, 0.1099], ["Sn", "4i", 0.4753, 0, 0.6278], ["Si", "4i", 0.3515, 0, 0.9321]], "relaxed_in": "r²SCAN", "before_relaxation": {"source": "a calculated one from the Open Quantum Materials Database", "space_group": "C2/m", "cell": {"a": 10.931, "b": 4.298, "c": 10.62, "beta": 118.59}, "sites": [["Y", "4i", 0.0003, 0, 0.1598], ["Y", "4i", 0.1869, 0, 0.6217], ["Rh", "4i", 0.2664, 0, 0.1116], ["Sn", "4i", 0.4764, 0, 0.6276], ["Si", "4i", 0.3549, 0, 0.9333]]}}, "values": {"formation_energy_eV_per_atom": -0.99, "energy_above_hull_meV_per_atom": 45, "cohesive_energy_eV_per_atom": 5.31, "band_gap_eV": 0.0, "states_at_fermi_level_per_eV_per_atom": 0.52, "unenhanced_sommerfeld_coefficient_mJ_per_K2_per_mol_of_atoms": 1.22, "density_g_per_cm3": 6.52, "volume_Å3_per_atom": 21.77, "magnetic_order": "none", "formation_energy_with_spin_orbit_eV_per_atom": -0.991, "band_gap_with_spin_orbit_eV": 0.0, "states_at_fermi_level_with_spin_orbit_per_eV_per_atom": 0.52, "dimensions_of_bonding": 3, "is_polar": false, "nearest_neighbours_Å": {"Rh–Si": 2.43, "Rh–Sn": 2.86, "Y–Si": 2.91, "Y–Rh": 2.93}, "neighbours": {"Y1": "4 Rh (1 at 2.93, 2 at 3.17 and 1 at 3.19 Å), 2 Sn at 3.03 Å, 5 Si (2 at 3.04, 2 at 3.11 and 1 at 3.47 Å) and 4 Y (1 at 3.37, 1 at 3.74 and 2 at 3.77 Å)", "Y2": "1 Si at 2.91 Å, 5 Sn (1 at 3.13, 2 at 3.16 and 2 at 3.20 Å), 2 Rh at 3.40 Å and 4 Y (1 at 3.61, 1 at 3.74 and 2 at 3.77 Å)", "Rh": "3 Si (2 at 2.43 and 1 at 2.47 Å), 1 Sn at 2.86 Å, 6 Y at 2.93 to 3.40 Å and 2 Rh at 3.06 Å", "Sn": "1 Rh at 2.86 Å, 1 Sn at 3.01 Å and 7 Y at 3.03 to 3.20 Å", "Si": "3 Rh (2 at 2.43 and 1 at 2.47 Å), 1 Si at 2.85 Å and 5 Y (1 at 2.91, 2 at 3.04 and 2 at 3.11 Å) [1 more Y at 3.47 Å]"}, "lowest_mixture_of_other_formulas": [{"formula": "YRh2Si2", "space_group": "I4/mmm", "share_of_atoms": 0.5, "formation_energy_eV_per_atom": -1.194, "structure_is_from": "the Materials Project"}, {"formula": "Y5Sn3", "space_group": "P6_3/mcm", "share_of_atoms": 0.267, "formation_energy_eV_per_atom": -0.866, "structure_is_from": "the Materials Project"}, {"formula": "Y4Sn3", "space_group": "I-43d", "share_of_atoms": 0.233, "formation_energy_eV_per_atom": -0.887, "structure_is_by_analogy": true}], "energy_above_that_mixture_meV_per_atom": 45}, "notes_on_the_results": {"notes": ["No lower state came from starting with parallel or opposed spins."]}, "run_times": {"relaxation_and_ground_state": ["The learned potential PET-MAD, first guess at the structure, which DFT may not use (10 atoms): 10 s on 4 vCPUs (AMD EPYC).", "r²SCAN single point, 5 runs (10 atoms): from 14 s (192 k-points, light settings) to 27 s (48 k-points, spin-polarised) on 4 vCPUs (AMD EPYC), summing to 86 s.", "r²SCAN single point, 9 runs: from 12 s (10 atoms, 480 k-points) to 43 s (20 atoms, 96 k-points, spin-polarised, light settings) on 16 vCPUs (AMD EPYC), summing to 3.2 min.", "r²SCAN relaxation (10 atoms, 200 k-points, 7 steps): 19 s on 16 vCPUs (AMD EPYC).", "r²SCAN single point with band energies (10 atoms, 240 k-points, bands at 283 k-points): 19 s on 16 vCPUs (AMD EPYC).", "r²SCAN single point with density of states (10 atoms, 100 k-points, 800-point k-mesh for the density of states): 14 s on 16 vCPUs (AMD EPYC).", "r²SCAN+SOC single point with density of states (10 atoms, 100 k-points, 800-point k-mesh for the density of states): 37 s on 16 vCPUs (AMD EPYC).", "Together these used 82 vCPU-minutes."]}}